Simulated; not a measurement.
{"formula": "ScTi2Ni3", "space_group": "P4/mmm", "property": "magnetic moments under pressure", "method": {"name": "r²SCAN, from cells of slightly less and more volume with the shape and atoms relaxed, at 0 K", "program": "dft", "known_error": "In our tests of r²SCAN on three strongly magnetic metals, the net moment's fall with pressure was within 12% of the measured one in two of them, but three times too small in YFe₂, and in 29 crystals whose d ln m/d ln V was 1 or more, another meta-GGA found no magnetic order in half, and typically differed by a factor of two in the rest."}, "caution": "The crystal's structure or ground state is in some doubt; see the notes after the results.", "values": {"log_moment_slope_with_log_volume": 1.48, "hydrostatic_bulk_modulus_GPa": 145}, "structure": {"cell": {"a": 3.038, "c": 9.254}, "sites": [["Sc", "1a", 0, 0, 0], ["Ti", "2g", 0, 0, 0.3392], ["Ni", "1d", 0.5, 0.5, 0.5], ["Ni", "2h", 0.5, 0.5, 0.2044]], "relaxed_in": "r²SCAN", "starting_structure": "a calculated one from the Alexandria database"}, "ground_state": {"method": "r²SCAN", "program": "dft", "energy_above_hull_meV_per_atom": 26, "magnetic_order": "antiferromagnetic"}, "notes_on_the_results": {"notes": ["With 2% less and more volume (steps of 0.02 in ln V), and the shape and atoms relaxed, in the same magnetic order, the pressure changes by +3.01 and −2.77 GPa, which is a bulk modulus of 145 GPa. Each 1% of volume changes a by 0.34% and c by 0.33%.", "The integral of the spin density's size, which is 0.15 μB per atom, changes by −3.11% when squeezed and by +2.81% when stretched, so d ln m/d ln V is 1.48.", "The remaining notes are on the crystal's structure and ground state.", "Only some starts reach its moments, and DFT often gives such a metal moments that the real one lacks, so this one's may not be real."]}, "run_times": {"this_property": ["r²SCAN relaxation in a fixed cell, 5 runs (12 atoms, 512 k-points, spin-polarised): from 22 s to 48 s (both of those: 3 steps) on 16 vCPUs, summing to 2.8 min."]}}